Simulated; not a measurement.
{"formula": "YFe6Al6", "space_group": "Immm", "property": "orbital make-up of the electronic states", "method": {"name": "r²SCAN, with Löwdin's projections of the states", "program": "our DFT code", "known_error": "In our tests on 61 crystals, our DFT code and VASP agreed within 0.05 eV on a centre and 1 point on a share nine times in ten, but another choice of orbitals often changes a share by 10 to 60% of itself, and typically moves a centre by 0.1 eV, or by 0.3 for an early metal's d and 0.7 for a metal's p."}, "notes": ["Our DFT code projects the states on free atoms' orbitals, made orthogonal by Löwdin's method, and our own script averages over energy, so counts and shares are approximate.", "A shell's centre is the mean energy of the middle 80% of its filled states, over all its element's atoms, and its marks are the means around their 10% and 90% points. Its count includes its share of the bonds, so a formally empty shell has one too.", "Energies are from the Fermi level, and states are counted down to −12 eV, or −17 for Y 4d and Al 3p. A shell may have gaps between its marks, so its centre is a mean and needn't be a level. Weight in a distant band can pull a mark far out, and the centre too.", "Densities of states are of both spins, and are converged to about 5%, except beside narrow peaks and in dips. Those at the Fermi level are averaged over about 0.1 eV, so beside a steep edge they take in its tail.", "The rest of the states lies in shells that aren't named, such as most elements' outer s, or in no orbital, as between the atoms. Most metals' empty p shells aren't projected on, so their neighbours' counts and shares take in part of that weight.", "The d shell of Y is wide enough to take in part of the neighbours' states, so its weight in the filled states and at the Fermi level can be too high.", "The remaining notes are on the crystal's structure and ground state.", "r²SCAN can give a metal moments that are too large, or that the real one lacks, and can choose the wrong order."], "caution": "The crystal's structure or ground state is in some doubt; see the notes after the results.", "structure": {"cell": {"a": 4.968, "b": 8.604, "c": 8.631}, "sites": [["Y", "2a", 0, 0, 0], ["Fe", "4h", 0, 0.2606, 0.5], ["Fe", "8k", 0.25, 0.25, 0.25], ["Al", "4g", 0, 0.338, 0], ["Al", "4i", 0, 0, 0.3472], ["Al", "4j", 0.5, 0, 0.1964]], "relaxed_in": "r²SCAN", "starting_structure": "a calculated one from the Materials Project"}, "values": {"filled_shells": {"Y 4d": {"electrons_per_atom": 2.5, "centre_eV": -2.45, "lower_mark_eV": -5.8, "upper_mark_eV": -0.5}, "Fe 3d": {"electrons_per_atom": 6.8, "centre_eV": -2.39, "lower_mark_eV": -4.2, "upper_mark_eV": -0.8}, "Al 3p": {"electrons_per_atom": 2.4, "centre_eV": -3.41, "lower_mark_eV": -7.3, "upper_mark_eV": -0.8}}, "states_at_the_fermi_level_per_eV_per_atom": 0.45, "mean_states_per_eV_per_atom_in_ranges_from_the_fermi_level": {"−1.5 to 0 eV": 0.8, "−0.3 to 0 eV": 0.41, "0 to 0.3 eV": 0.51, "0 to 1.5 eV": 0.52}, "shares_at_the_fermi_level_percent": {"Fe 3d": 60, "Al 3p": 25, "Y 4d": 7, "the rest": 9}, "states_at_the_fermi_level_per_eV_per_atom_of_its_element": {"Y 4d": 0.41, "Fe 3d": 0.58, "Al 3p": 0.24}}, "ground_state": {"method": "r²SCAN", "program": "our DFT code", "energy_above_hull_meV_per_atom": 0, "magnetic_order": "ferromagnetic", "kind_of_order_is_decided_in_this_method": false}, "notes_on_the_results": {"notes": ["Within 1.5 eV of the Fermi level the density of states, per eV and atom and averaged over about 0.1 eV, is highest (1.28) at the lower end of that range. Within 1.5 eV of the Fermi level it is lowest (0.37) at −0.15 eV.", "The remaining notes are on the crystal's structure and ground state.", "The magnetic order is undecided, since the lowest states are too close to rank with confidence."]}, "run_times": {"this_property": ["Our DFT code, r²SCAN single point with density of states (13 atoms, 8×8×8 k-mesh, 15×15×15 k-mesh for the density of states, spin-polarised): 1.7 min on 16 vCPUs (AMD EPYC)."]}}